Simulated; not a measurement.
{"formula": "Ca2InGe2", "space_group": "P4/mbm", "property": "orbital make-up of the electronic states", "method": {"name": "r²SCAN, with Löwdin's projections of the states", "program": "our DFT code", "known_error": "In our tests on 61 crystals, our DFT code and VASP agreed within 0.05 eV on a centre and 1 point on a share nine times in ten, but another choice of orbitals often changes a share by 10 to 60% of itself, and typically moves a centre by 0.1 eV, or by 0.3 for an early metal's d and 0.7 for a metal's p."}, "notes": ["Our DFT code projects the states on free atoms' orbitals, made orthogonal by Löwdin's method, and our own script averages over energy, so counts and shares are approximate.", "A shell's centre is the mean energy of the middle 80% of its filled states, over all its element's atoms, and its marks are the means around their 10% and 90% points. Its count includes its share of the bonds, so a formally empty shell has one too.", "Energies are from the Fermi level, and states are counted down to −17 eV. A shell may have gaps between its marks, so its centre is a mean and needn't be a level. Weight in a distant band can pull a mark far out, and the centre too.", "Densities of states are of both spins, and are converged to about 5%, except beside narrow peaks and in dips. Those at the Fermi level are averaged over about 0.1 eV, so beside a steep edge they take in its tail.", "The rest of the states lies in shells that aren't named, such as most elements' outer s, or in no orbital, as between the atoms. Most metals' empty p shells aren't projected on, so their neighbours' counts and shares take in part of that weight.", "The empty d shell of Ca is projected on for the shares, and not for the counts.", "The d shell of Ca is wide enough to take in part of the neighbours' states, so its weight at the Fermi level can be too high.", "These states are calculated without spin–orbit coupling, which would split In 5p."], "values": {"filled_shells": {"In 5s": {"electrons_per_atom": 1.3, "centre_eV": -5.62, "lower_mark_eV": -8.8, "upper_mark_eV": -1.8}, "In 5p": {"electrons_per_atom": 2.4, "centre_eV": -2.7, "lower_mark_eV": -8.4, "upper_mark_eV": -0.4}, "Ge 4s": {"electrons_per_atom": 1.5, "centre_eV": -8.36, "lower_mark_eV": -10.3, "upper_mark_eV": -3.7}, "Ge 4p": {"electrons_per_atom": 3.4, "centre_eV": -2.38, "lower_mark_eV": -6.0, "upper_mark_eV": -0.6}}, "states_at_the_fermi_level_per_eV_per_atom": 0.39, "mean_states_per_eV_per_atom_in_ranges_from_the_fermi_level": {"−1.5 to 0 eV": 0.47, "−0.3 to 0 eV": 0.48, "0 to 0.3 eV": 0.32, "0 to 1.5 eV": 0.33}, "shares_at_the_fermi_level_percent": {"Ge 4p": 39, "Ca 3d": 34, "In 5p": 14, "In 5s": 6, "Ge 4s": 3, "the rest": 4}, "states_at_the_fermi_level_per_eV_per_atom_of_its_element": {"Ca 3d": 0.34, "In 5s": 0.11, "In 5p": 0.27, "Ge 4s": 0.032, "Ge 4p": 0.39}}, "structure": {"cell": {"a": 7.283, "c": 4.528}, "sites": [["Ca", "4g", 0.1746, 0.6746, 0], ["In", "2b", 0, 0, 0.5], ["Ge", "4h", 0.3779, 0.8779, 0.5]], "relaxed_in": "r²SCAN", "starting_structure": "a calculated one from the Alexandria database"}, "ground_state": {"method": "r²SCAN", "program": "our DFT code", "energy_above_hull_meV_per_atom": 28, "magnetic_order": "none"}, "notes_on_the_results": {"notes": ["Within 1.5 eV of the Fermi level the density of states, per eV and atom and averaged over about 0.1 eV, is highest (0.73) at the lower end of that range. Within 1.5 eV of the Fermi level it is lowest (0.23) at +0.30 eV."]}, "run_times": {"this_property": ["Our DFT code, r²SCAN single point with density of states, 2 runs (10 atoms, 200 k-points, 1,215-point k-mesh for the density of states): 16 to 18 s each on 16 vCPUs (AMD EPYC).", "Of these, the runs added for the analysis of the shells (methods run: r²SCAN) used 4.3 vCPU-minutes.", "Of these, the runs added for the analysis of the Fermi level (methods run: r²SCAN) used 4.8 vCPU-minutes.", "A calculation may also rest on runs that weren't added for it."]}}